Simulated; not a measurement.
{"formula": "TaP2NCl12", "space_group": "C2/c", "property": "spin–orbit splittings at the band edges", "method": {"name": "r²SCAN with spin–orbit coupling", "program": "dft", "known_error": "In our tests on 11 semiconductors with no atom heavier than tellurium, r²SCAN's split-off energies were typically 5% under the measured ones (in Carrier and Wei, arXiv:cond-mat/0403409), while its gaps are usually too narrow, and its spin splittings have had only one test against measurement (Sakano et al., arXiv:1205.3005)."}, "notes": ["The bands, and so the gap, were made self-consistent with spin–orbit coupling, with no atom moved.", "The crystal has an inversion, which with time reversal keeps every level twofold, so no band's spins are split.", "Coordinates of k are in the reciprocal axes of the conventional cell.", "The remaining notes are on the crystal's structure and ground state.", "In a crystal of molecules, the gap in r²SCAN+rVV10 was typically 35 to 45% narrower than by G₀W₀ in our tests."], "structure": {"cell": {"a": 13.353, "b": 8.493, "c": 14.904, "beta": 104.41}, "sites": [["Ta", "4a", 0, 0, 0], ["P", "8f", 0.1135, 0.4224, 0.2711], ["N", "4e", 0, 0.3637, 0.25], ["Cl", "8f", 0.0407, 0.2708, 0.5068], ["Cl", "8f", 0.0725, 0.0186, 0.1606], ["Cl", "8f", 0.1323, 0.3642, 0.8258], ["Cl", "8f", 0.1628, 0.061, 0.9728], ["Cl", "8f", 0.1679, 0.4286, 0.1598], ["Cl", "8f", 0.2046, 0.2794, 0.3575]], "relaxed_in": "r²SCAN+rVV10", "starting_structure": "a measured one from the Crystallography Open Database"}, "values": {"r²SCAN_gap_without_the_coupling_eV": 3.3, "r²SCAN_gap_with_the_coupling_eV": 3.22, "valence_top_at": "zone-boundary point k = (1, 0, 0)", "conduction_bottom_at": "Γ", "valence_spin_splitting_meV": 0, "valence_spin_splitting_coefficient_α_eV_Å": 0, "conduction_spin_splitting_meV": 0, "conduction_spin_splitting_coefficient_α_eV_Å": 0}, "ground_state": {"method": "r²SCAN+rVV10", "program": "dft", "energy_above_hull_meV_per_atom": 0, "magnetic_order": "none"}, "notes_on_the_results": {"notes": ["Without the coupling, neither edge is a threefold level that lies clear of the other bands, so no split-off energy is given."]}, "run_times": {"this_property": ["r²SCAN single point (32 atoms, 15 k-points): 39 s on 4 vCPUs (Intel Xeon).", "r²SCAN single point (32 atoms, 64 k-points): 17 s on 16 vCPUs (AMD EPYC).", "r²SCAN single point with band energies, 2 runs (32 atoms, 15 k-points): 11 s (bands at 18 k-points) and 34 s (bands at 50 k-points) on 16 vCPUs.", "r²SCAN+SOC single point with band energies (32 atoms, 15 k-points, with a search for the band edges over many further k-points): 24 s on 16 vCPUs (AMD EPYC).", "Together these used 26 vCPU-minutes."]}}